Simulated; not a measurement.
{"series": "Al(Me-amd)* → Al* + Me-amd* (Me-amd is N,N'-dimethylacetamidinate, C4H9N2), on the clean faces of conductors", "what_changes": "the face", "about": "These values are gathered from the members' own records, and the series may have further members that aren't given here. A pair of members is compared in the methods that have both. The methods disagree on it if two put it in opposite orders, each by more than any stated margin, and it's otherwise too close to tell if one is within that margin. Signs are counted likewise. A percentage is null where the mean size is within the margin. Agreement between methods doesn't show that they're right.", "quantities": [{"quantity": "the reaction's energy, in eV", "methods_and_checks": ["Plane-wave PAW DFT. rev-vdW-DF2 made the structures and vibrations, from starts that learned potentials proposed, and r²SCAN+rVV10, optB88-vdW and RPBE are single points on those structures. optB88-vdW is close kin to rev-vdW-DF2, so their agreement shows little, and RPBE has no dispersion, so it binds large fragments too weakly. A star marks what is adsorbed. Each fragment is alone in its cell on a clean face, where a film that grows is crowded and rough. Energies are electronic, with no zero-point energy unless they say so. Against 9 binding energies of H, O and small molecules on Ru, Rh and Ir, derived from measurements, the mean absolute error was 0.33 eV (29% of the mean size) in rev-vdW-DF2, 0.49 (43%) in r²SCAN+rVV10, 0.33 (29%) in optB88-vdW and 0.29 (25%) in RPBE. In rev-vdW-DF2, all of them were too strong. RPBE's error is mostly that of NH₃ and two alkanes, which it binds too weakly or not at all. In rev-vdW-DF2, 7 differences between them of over 0.2 eV (0.61 on average) were 25% off, and 100% had the right sign. So rev-vdW-DF2 missed our pass mark (0.2 eV and 25%, with differences under 50% off and 85% right in sign). Trends between faces are barely tested. No measured case had a halogen, a precursor or a large ligand, or was on Mo or a compound. In all 26 whole reactions that were checked against tabulated enthalpies (of metal halides, carbonyls and RuO₄), all four methods put the way from the gaseous precursor to the film too far uphill, by a mean 1.6 to 1.9 eV a molecule (47% to 57% of the mean size). Their spread doesn't show this error, and how it's shared among the steps is unknown."], "members": [{"member": "Al₃Sc(111)", "rev-vdW-DF2": -0.13, "r²SCAN+rVV10": -0.04, "optB88-vdW": -0.12, "RPBE": 0.6}, {"member": "Co(0001)", "rev-vdW-DF2": 0.8, "r²SCAN+rVV10": 1.0, "optB88-vdW": 0.87, "RPBE": 1.79}, {"member": "CoAl(110)", "rev-vdW-DF2": 0.58, "r²SCAN+rVV10": 0.56, "optB88-vdW": 0.68, "RPBE": 1.37}, {"member": "Cu(111)", "rev-vdW-DF2": 1.45, "r²SCAN+rVV10": 1.41, "optB88-vdW": 1.47, "RPBE": 2.16}, {"member": "Ir(111)", "rev-vdW-DF2": 0.4, "r²SCAN+rVV10": 0.34, "optB88-vdW": 0.51, "RPBE": 1.28}, {"member": "IrAl(110)", "rev-vdW-DF2": 0.9, "r²SCAN+rVV10": 0.94, "optB88-vdW": 1.04, "RPBE": 1.64}, {"member": "Ni(111)", "rev-vdW-DF2": 0.83, "r²SCAN+rVV10": 0.67, "optB88-vdW": 0.87, "RPBE": 1.75}, {"member": "NiAl(100)", "rev-vdW-DF2": -0.4, "r²SCAN+rVV10": -0.39, "optB88-vdW": -0.45, "RPBE": -0.59}, {"member": "NiAl(110)", "rev-vdW-DF2": 1.05, "r²SCAN+rVV10": 1.29, "optB88-vdW": 1.0, "RPBE": 1.62}, {"member": "Ni₂Al₃(10-11)", "rev-vdW-DF2": -0.45, "r²SCAN+rVV10": -0.49, "optB88-vdW": -0.43, "RPBE": -1.06}, {"member": "Rh(111)", "rev-vdW-DF2": 0.51, "r²SCAN+rVV10": 0.47, "optB88-vdW": 0.58, "RPBE": 1.34}, {"member": "RhAl(110)", "rev-vdW-DF2": 0.95, "r²SCAN+rVV10": 1.04, "optB88-vdW": 0.98, "RPBE": 1.66}, {"member": "Ru(0001)", "rev-vdW-DF2": 0.23, "r²SCAN+rVV10": 0.23, "optB88-vdW": 0.23, "RPBE": 0.04}, {"member": "Ru(10-11)", "rev-vdW-DF2": -0.17, "r²SCAN+rVV10": -0.19, "optB88-vdW": -0.14, "RPBE": -0.15}, {"member": "Ru(10-15)", "rev-vdW-DF2": -0.25, "r²SCAN+rVV10": -0.33, "optB88-vdW": -0.27, "RPBE": -0.31}, {"member": "RuAl(100)", "rev-vdW-DF2": -0.14, "r²SCAN+rVV10": -0.23, "optB88-vdW": -0.07, "RPBE": -0.63}, {"member": "RuAl(110)", "rev-vdW-DF2": 0.23, "r²SCAN+rVV10": 0.32, "optB88-vdW": 0.31, "RPBE": 0.96}, {"member": "η₂-CuAl(001)", "rev-vdW-DF2": -0.38, "r²SCAN+rVV10": -0.39, "optB88-vdW": -0.38, "RPBE": -0.84}, {"member": "θ-CuAl₂(001)", "rev-vdW-DF2": -0.28, "r²SCAN+rVV10": -0.28, "optB88-vdW": -0.24, "RPBE": -0.81}, {"member": "θ-CuAl₂(101)", "rev-vdW-DF2": 0.17, "r²SCAN+rVV10": 0.32, "optB88-vdW": 0.16, "RPBE": 0.23}], "agreement": {"margin": 0.05, "all methods but RPBE": {"on_each_member's_sign": {"agree": 19, "disagree": 0, "too_close_to_tell": 1}, "on_each_pair's_order": {"agree": 171, "disagree": 3, "too_close_to_tell": 16}}, "all methods": {"on_each_member's_sign": {"agree": 18, "disagree": 1, "too_close_to_tell": 1}, "on_each_pair's_order": {"agree": 160, "disagree": 14, "too_close_to_tell": 16}}, "r²SCAN+rVV10 against rev-vdW-DF2": {"on_each_member's_sign": {"agree": 19, "disagree": 0, "too_close_to_tell": 1}, "on_each_pair's_order": {"agree": 174, "disagree": 2, "too_close_to_tell": 14}, "mean_difference": 0.0175, "mean_absolute_difference_as_percent_of_the_mean_size": 14.3, "mean_absolute_difference_in_changes_between_members_as_percent_of_their_mean_size": 17.0}, "optB88-vdW against rev-vdW-DF2": {"on_each_member's_sign": {"agree": 20, "disagree": 0}, "on_each_pair's_order": {"agree": 178, "disagree": 0, "too_close_to_tell": 12}, "mean_difference": 0.035, "mean_absolute_difference_as_percent_of_the_mean_size": 9.3, "mean_absolute_difference_in_changes_between_members_as_percent_of_their_mean_size": 9.0}, "RPBE against rev-vdW-DF2": {"on_each_member's_sign": {"agree": 18, "disagree": 1, "too_close_to_tell": 1}, "on_each_pair's_order": {"agree": 165, "disagree": 11, "too_close_to_tell": 14}, "mean_difference": 0.307, "mean_absolute_difference_as_percent_of_the_mean_size": 108.8, "mean_absolute_difference_in_changes_between_members_as_percent_of_their_mean_size": 97.7}}}, {"quantity": "the barrier, as the rise from the reactants to the highest of them, the top and the products, in eV", "methods_and_checks": ["Plane-wave PAW DFT. rev-vdW-DF2 made the structures and vibrations, from starts that learned potentials proposed, and r²SCAN+rVV10, optB88-vdW and RPBE are single points on those structures. optB88-vdW is close kin to rev-vdW-DF2, so their agreement shows little, and RPBE has no dispersion, so it binds large fragments too weakly. A star marks what is adsorbed. Each fragment is alone in its cell on a clean face, where a film that grows is crowded and rough. Energies are electronic, with no zero-point energy unless they say so. Against 15 barriers of small molecules on Ru, Rh, Ir and NiAl, derived from measurements (three are those of functionals that match molecular beams, one of them RPBE), the mean absolute error was 0.41 eV (46% of the mean size) in rev-vdW-DF2, 0.50 (55%) in r²SCAN+rVV10, 0.35 (39%) in optB88-vdW and 0.16 (18%) in RPBE. On average rev-vdW-DF2 put the 7 from the gas 0.56 eV (77%) too low, the 5 splittings on the surface 0.29 eV (31%) too low and the 3 recombinations 0.28 eV (22%) too high. In rev-vdW-DF2, 29 differences between them of over 0.2 eV (0.87 on average) were 58% off, and 86% had the right sign. So rev-vdW-DF2 missed our pass mark (0.2 eV and 25%, with differences under 50% off and 85% right in sign). RPBE met it. Trends between faces are barely tested. No measured case had a halogen, a precursor or a large ligand, or was on Mo or a silicide. In all 26 whole reactions that were checked against tabulated enthalpies (of metal halides, carbonyls and RuO₄), all four methods put the way from the gaseous precursor to the film too far uphill, by a mean 1.6 to 1.9 eV a molecule (47% to 57% of the mean size). Their spread doesn't show this error, and how it's shared among the steps is unknown."], "members": [{"member": "Al₃Sc(111)", "rev-vdW-DF2": 0.44, "r²SCAN+rVV10": 0.72, "optB88-vdW": 0.45, "RPBE": 0.81}, {"member": "Co(0001)", "rev-vdW-DF2": 1.02, "r²SCAN+rVV10": 1.37, "optB88-vdW": 1.06, "RPBE": 1.96}, {"member": "CoAl(110)", "rev-vdW-DF2": 1.38, "r²SCAN+rVV10": 1.53, "optB88-vdW": 1.42, "RPBE": 2.04}, {"member": "Cu(111)", "rev-vdW-DF2": 1.51, "r²SCAN+rVV10": 1.49, "optB88-vdW": 1.52, "RPBE": 2.27}, {"member": "Ir(111)", "rev-vdW-DF2": 0.76, "r²SCAN+rVV10": 0.79, "optB88-vdW": 0.85, "RPBE": 1.7}, {"member": "IrAl(110)", "note": "The reactants are still whole on both sides of this saddle, so it only changes how they're bound. On a rigid slab the saddle has no imaginary mode, so its lowest one is left out of the rates.", "rev-vdW-DF2": 1.3, "r²SCAN+rVV10": 1.39, "optB88-vdW": 1.32, "RPBE": 2.0}, {"member": "Ni(111)", "rev-vdW-DF2": 1.0, "r²SCAN+rVV10": 0.96, "optB88-vdW": 1.01, "RPBE": 1.87}, {"member": "NiAl(100)", "rev-vdW-DF2": 0.7, "r²SCAN+rVV10": 0.9, "optB88-vdW": 0.64, "RPBE": 0.64}, {"member": "NiAl(110)", "note": "On a rigid slab the saddle has no imaginary mode, so its lowest one is left out of the rates.", "rev-vdW-DF2": 1.22, "r²SCAN+rVV10": 1.43, "optB88-vdW": 1.21, "RPBE": 2.05}, {"member": "Ni₂Al₃(10-11)", "rev-vdW-DF2": 0.66, "r²SCAN+rVV10": 0.81, "optB88-vdW": 0.63, "RPBE": 0.59}, {"member": "Rh(111)", "rev-vdW-DF2": 0.74, "r²SCAN+rVV10": 0.75, "optB88-vdW": 0.79, "RPBE": 1.63}, {"member": "RhAl(110)", "rev-vdW-DF2": 1.29, "r²SCAN+rVV10": 1.44, "optB88-vdW": 1.28, "RPBE": 2.07}, {"member": "Ru(0001)", "rev-vdW-DF2": 0.65, "r²SCAN+rVV10": 0.77, "optB88-vdW": 0.61, "RPBE": 0.39}, {"member": "Ru(10-11)", "rev-vdW-DF2": 0.79, "r²SCAN+rVV10": 0.86, "optB88-vdW": 0.74, "RPBE": 0.55}, {"member": "Ru(10-15)", "rev-vdW-DF2": 0.32, "r²SCAN+rVV10": 0.34, "optB88-vdW": 0.3, "RPBE": 0.23}, {"member": "RuAl(100)", "rev-vdW-DF2": 0.19, "r²SCAN+rVV10": 0.13, "optB88-vdW": 0.27, "RPBE": 0.02}, {"member": "RuAl(110)", "rev-vdW-DF2": 0.74, "r²SCAN+rVV10": 0.77, "optB88-vdW": 0.84, "RPBE": 1.87}, {"member": "η₂-CuAl(001)", "rev-vdW-DF2": 0.49, "r²SCAN+rVV10": 0.58, "optB88-vdW": 0.51, "RPBE": 0.28}, {"member": "θ-CuAl₂(001)", "rev-vdW-DF2": 0.37, "r²SCAN+rVV10": 0.46, "optB88-vdW": 0.41, "RPBE": 0.05}, {"member": "θ-CuAl₂(101)", "rev-vdW-DF2": 0.53, "r²SCAN+rVV10": 0.69, "optB88-vdW": 0.55, "RPBE": 0.83}], "agreement": {"margin": 0.05, "all methods but RPBE": {"on_each_member's_sign": {"agree": 20, "disagree": 0}, "on_each_pair's_order": {"agree": 154, "disagree": 7, "too_close_to_tell": 29}}, "all methods": {"on_each_member's_sign": {"agree": 18, "disagree": 0, "too_close_to_tell": 2}, "on_each_pair's_order": {"agree": 141, "disagree": 18, "too_close_to_tell": 31}}, "r²SCAN+rVV10 against rev-vdW-DF2": {"on_each_member's_sign": {"agree": 20, "disagree": 0}, "on_each_pair's_order": {"agree": 156, "disagree": 2, "too_close_to_tell": 32}, "mean_difference": 0.104, "mean_absolute_difference_as_percent_of_the_mean_size": 14.4, "mean_absolute_difference_in_changes_between_members_as_percent_of_their_mean_size": 27.6}, "optB88-vdW against rev-vdW-DF2": {"on_each_member's_sign": {"agree": 20, "disagree": 0}, "on_each_pair's_order": {"agree": 172, "disagree": 0, "too_close_to_tell": 18}, "mean_difference": 0.0155, "mean_absolute_difference_as_percent_of_the_mean_size": 4.7, "mean_absolute_difference_in_changes_between_members_as_percent_of_their_mean_size": 11.7}, "RPBE against rev-vdW-DF2": {"on_each_member's_sign": {"agree": 18, "disagree": 0, "too_close_to_tell": 2}, "on_each_pair's_order": {"agree": 154, "disagree": 9, "too_close_to_tell": 27}, "mean_difference": 0.388, "mean_absolute_difference_as_percent_of_the_mean_size": 65.8, "mean_absolute_difference_in_changes_between_members_as_percent_of_their_mean_size": 132.7}}}]}